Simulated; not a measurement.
{"formula": "C8H8N4S", "space_group": "P-1", "property": "relaxed structure and formation energy", "method": {"name": "r²SCAN+rVV10", "program": "dft", "known_error": "On molecular and organic crystals with hydrogen in our tests, none with a Hubbard U, it put 14 formation energies 0.1 eV per atom below their measured enthalpies, and made volumes 5% too small, on average. Its competing phases and elements may have used any of our builds. Put on one zero, their energies agreed within 0.13 meV per atom in nine of ten, but about one magnetic run in fifty ended in another state."}, "notes": ["The hull is built from a list of measured and predicted phases of these elements, in the same method. Most of those were relaxed by a learned potential and then loosely by DFT, which in a few left the potential's cell as it was.", "The formation energy leaves out zero-point energy, which matters with so much hydrogen, and in our tests those of compounds rich in N–H bonds lay 0.06 to 0.19 eV per atom below their measured enthalpies.", "The cohesive energy is relative to free atoms, and not to free molecules.", "An organic compound can lie far above the hull and still keep, since its bonds change only over high barriers.", "The groups are judged by their atoms' distances, and leave out bonds to metals.", "A label such as C1 counts that element's sites, in the structure's order.", "The formation energy is relative to graphite, H₂ molecules, N₂ molecules and orthorhombic S₈.", "Our list of phases has no other structure of this formula, so none was compared.", "In a crystal of molecules, the gap in r²SCAN+rVV10 was typically 35 to 45% narrower than by G₀W₀ in our tests."], "values": {"formation_energy_eV_per_atom": 0.029, "energy_above_hull_meV_per_atom": 235, "cohesive_energy_eV_per_atom": 4.86, "band_gap_eV": 2.62, "gap_is_direct": false, "least_direct_gap_eV": 2.75, "density_g_per_cm3": 1.6, "volume_Å3_per_atom": 9.5, "magnetic_order": "none", "covalent_groups_of_non_metals_per_formula_unit": {"C8H8N4S": 1}, "dimensions_of_bonding": 0, "is_polar": false, "nearest_neighbours_Å": {"H–N": 1.02, "C–H": 1.08, "C–N": 1.32, "C–C": 1.39, "C–S": 1.67}, "neighbours": {"C1": "2 N at 1.32 and 1.38 Å and 1 C at 1.46 Å", "C2, C4, C6, C7 and C8": "1 H at 1.08 to 1.09 Å and 2 C at 1.39 to 1.40 Å (C–C–C 119 to 121°)", "C3": "3 C (2 at 1.40 and 1 at 1.46 Å)", "C5": "2 N at 1.34 and 1.38 Å (103° apart) and 1 S at 1.67 Å", "H1": "1 N at 1.03 Å, facing 1 S at 2.29 Å (N–H···S 165°)", "H2, H3, H4, H5 and H8": "1 C at 1.08 to 1.09 Å", "H6": "1 N at 1.02 Å", "H7": "1 N at 1.02 Å, facing 1 N at 2.17 Å (N–H···N 145°)", "N1": "1 H at 1.03 Å, 1 C at 1.34 Å and 1 N at 1.36 Å (C–N–N 113°)", "N2": "2 C at 1.38 Å and 1 N at 1.39 Å", "N3": "1 C at 1.32 Å and 1 N at 1.36 Å (C–N–N 106°)", "N4": "2 H at 1.02 Å (107° apart) and 1 N at 1.39 Å", "S": "1 C at 1.67 Å"}, "lowest_mixture_of_other_formulas": [{"formula": "C3H6N6", "space_group": "P2_1/c", "share_of_atoms": 0.318, "formation_energy_eV_per_atom": -0.23}, {"formula": "C", "share_of_atoms": 0.318}, {"formula": "(NH4)2S", "space_group": "Fm-3m", "share_of_atoms": 0.306, "formation_energy_eV_per_atom": -0.377, "structure_is_from": "OQMD"}, {"formula": "(NH4)2S5", "space_group": "P2_1/c", "share_of_atoms": 0.059, "formation_energy_eV_per_atom": -0.3, "structure_is_from": "the Materials Project"}], "energy_above_that_mixture_meV_per_atom": 235}, "measured": ["Measured at an unlisted temperature: a = 6.192 Å, b = 7.142 Å, c = 9.964 Å, α = 81.82°, β = 84.64° and γ = 78.68° (Ng, Acta Crystallographica C, 1992; COD 2000389). The relaxed volume is 6.5% smaller. In the measured cell, the relaxed fractional coordinates put every atom but H within 0.11 Å of its measured place, and every H within 0.28 Å. A measured place of H is often rough, above all where it was found with X-rays, which hardly see H and put it too near the atom that it is bonded to.", "Measured: volume 10.16 Å³/atom (diffraction)."], "structure": {"cell": {"a": 6.169, "b": 6.784, "c": 9.871, "alpha": 83.7, "beta": 84.53, "gamma": 76.97}, "sites": [["C", "2i", 0.0316, 0.2082, 0.0996], ["C", "2i", 0.0553, 0.6351, 0.2742], ["C", "2i", 0.0707, 0.2503, 0.952], ["C", "2i", 0.1022, 0.6747, 0.1345], ["C", "2i", 0.1336, 0.8228, 0.689], ["C", "2i", 0.1638, 0.3301, 0.6701], ["C", "2i", 0.2917, 0.2135, 0.8947], ["C", "2i", 0.3369, 0.2531, 0.7554], ["H", "2i", 0.1778, 0.0491, 0.3907], ["H", "2i", 0.1915, 0.5777, 0.3398], ["H", "2i", 0.2016, 0.3609, 0.5614], ["H", "2i", 0.272, 0.6492, 0.0905], ["H", "2i", 0.4278, 0.1555, 0.9597], ["H", "2i", 0.4448, 0.5577, 0.8359], ["H", "2i", 0.4803, 0.7912, 0.8278], ["H", "2i", 0.5083, 0.2226, 0.7127], ["N", "2i", 0.0895, 0.1208, 0.3092], ["N", "2i", 0.1704, 0.7646, 0.8246], ["N", "2i", 0.1927, 0.1368, 0.1817], ["N", "2i", 0.3814, 0.6956, 0.8722], ["S", "2i", 0.3327, 0.8203, 0.5619]], "relaxed_in": "r²SCAN+rVV10", "before_relaxation": {"source": "a measured one from the Crystallography Open Database", "space_group": "P-1", "cell": {"a": 6.192, "b": 7.142, "c": 9.964, "alpha": 81.82, "beta": 84.64, "gamma": 78.68}, "sites": [["C", "2i", 0.0272, 0.2094, 0.1003], ["C", "2i", 0.0557, 0.6288, 0.2718], ["C", "2i", 0.064, 0.2527, 0.952], ["C", "2i", 0.1023, 0.6663, 0.1333], ["C", "2i", 0.1328, 0.824, 0.6892], ["C", "2i", 0.1556, 0.3284, 0.6732], ["C", "2i", 0.2783, 0.2088, 0.8949], ["C", "2i", 0.3226, 0.2475, 0.7565], ["H", "2i", 0.162, 0.063, 0.375], ["H", "2i", 0.18, 0.57, 0.327], ["H", "2i", 0.184, 0.355, 0.58], ["H", "2i", 0.249, 0.635, 0.095], ["H", "2i", 0.396, 0.15, 0.949], ["H", "2i", 0.424, 0.579, 0.834], ["H", "2i", 0.461, 0.773, 0.841], ["H", "2i", 0.466, 0.22, 0.722], ["N", "2i", 0.0846, 0.1183, 0.3083], ["N", "2i", 0.1696, 0.7633, 0.8232], ["N", "2i", 0.1871, 0.1354, 0.1797], ["N", "2i", 0.3786, 0.6887, 0.8708], ["S", "2i", 0.3265, 0.822, 0.5611]]}}, "notes_on_the_results": {"notes": ["DFT reaches this structure both by itself and after a learned potential has taken the relaxation's first steps. No distortion of lower symmetry was looked for, except any that an order of spins or orbitals brings, so the crystal may be unstable against one.", "Its volume ends 6% smaller than in the measured structure from which it began. The calculation leaves out thermal and zero-point expansion.", "The strongest bonds, judged by their lengths, form separate C₈H₈N₄S groups, and the shortest contact between those is H–H at 2.11 Å. Between atoms other than H it is N–N at 3.07 Å.", "No moments survive from a start with parallel spins.", "The band gap is indirect, from Γ to the zone-boundary point k = (0, 0.5, 0.5). The least direct gap lies at Γ. Here k is in the reciprocal axes of the conventional cell."]}, "run_times": {"relaxation_and_ground_state": ["The learned potential PET-MAD, first guess at the structure, which DFT may not use (42 atoms): 19 s on 4 vCPUs (Intel Xeon).", "r²SCAN+rVV10 single point, 2 runs (42 atoms, 24 k-points, spin-polarised): 10 to 11 s each on 16 vCPUs (AMD EPYC).", "r²SCAN+rVV10 relaxation, 5 runs (42 atoms): from 9 s (24 k-points, 2 steps) to 27 s (24 k-points, 15 steps) on 16 vCPUs (AMD EPYC), summing to 78 s.", "r²SCAN+rVV10 single point with band energies, 2 runs (42 atoms, 24 k-points): 9 s (bands at 29 k-points) and 17 s (bands at 114 k-points) on 16 vCPUs (AMD EPYC).", "Together these used 35 vCPU-minutes."]}}